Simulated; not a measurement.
{"material": "amorphous Hf₀.₆Ta₀.₄O₂.₂ on Ga₂AsP", "family": "amorphous insulators on silicon, germanium and other cubic channels", "design": {"channel": "Ga2AsP", "host": "Hf", "guest": "Ta", "share": 0.4, "nitrogen": 0}, "what": "one cell of amorphous Hf₀.₆Ta₀.₄O₂.₂", "formula": "Hf18Ta12O66", "method": "Quenched from the melt with the learned potential PET-MAD, which also gave the vibrations, and relaxed with its cell in r²SCAN (our DFT code). The gap with vibrations is from one snapshot, so its difference from the gap at rest is noisy. A gap is at Γ. It passes over one filled level for every 20 anions, and up to as many empty ones that are spread over fewer than ten atoms. The optical permittivity is from r²SCAN in VASP.", "check_against_measurements": {"summary": "This method failed its check, against internal photoemission from one group on 12 channels and photoemission from seven groups on silicon. Between channels, a change in the insulator's conduction edge over the channel's valence edge was 0.68 eV off (root mean square), where 0.5 was allowed and predicting no change gives 0.70. A change of insulator was 0.69 eV off for electrons, against 0.64, and 0.87 for holes, against 0.92. Without silica, both were about twice as far off as predicting no change. Against internal photoemission, the conduction edges of insulators other than silica lay 0.5 eV too low on silicon, on average, and 0.5 eV too high on germanium. Barriers for holes were 0.7 eV too high on average, and Al₂O₃'s and HfO₂'s on silicon 0.9 to 2.3 eV too high. Nine of the alloy channels weren't compared, SiGe among them. The channel's gap, which the barrier for electrons subtracts, is unchecked, as are the density, the permittivity and the bonds.", "properties": {}}, "caveats": ["By our own rule, a cell is partly crystallised if its cations' strongest Bragg peak is over half a perfect crystal's. Glassy ones have 0.15 to 0.4 of it, and some lie between.", "The hybrid's gaps of these glasses can miss those of real films by about 2 eV either way. Silica's is 9.9 eV against a measured 8.9 (Afanas'ev and Stesmans, 2000)."], "quench_ps": 13.8, "partly_crystallised": false, "density_g_cm3": 8.071, "optical_permittivity_zz": 4.048, "gap_ev": {"r2scan": 4.275, "hse06": 5.359, "dielectric_dependent_pbe0": 6.101, "dielectric_dependent_pbe0_with_vibrations": 5.751}, "cations": {"Hf": {"anions_around": 6.278, "median_bond_angstrom": 2.088}, "Ta": {"anions_around": 5.917, "median_bond_angstrom": 1.98}}, "largest_force_left_ev_angstrom": 0.038, "structure_from_learned_potential": {"lattice_angstrom": [[10.989, 0.0, 0.0], [0.0, 10.989, 0.0], [0.0, 0.0, 10.989]], "sites_fractional": [["Hf", 0.5374, 0.8278, 0.1085], ["O", 0.2763, 0.7356, 0.6816], ["Hf", 0.881, 0.5392, 0.3716], ["O", 0.8651, 0.3871, 0.0008], ["O", 0.7554, 0.4295, 0.3021], ["O", 0.6801, 0.3054, 0.7288], ["Hf", 0.9767, 0.1294, 0.7072], ["Hf", 0.6806, 0.4787, 0.6306], ["Hf", 0.9636, 0.4987, 0.7177], ["Hf", 0.7066, 0.6624, 0.9099], ["Ta", 0.3894, 0.5409, 0.258], ["Ta", 0.6233, 0.139, 0.6708], ["Ta", 0.0752, 0.9202, 0.3813], ["O", 0.2557, 0.6439, 0.2557], ["O", 0.0186, 0.8107, 0.251], ["O", 0.3605, 0.0968, 0.8277], ["O", 0.0591, 0.5759, 0.4238], ["O", 0.1506, 0.9519, 0.1001], ["Hf", 0.4086, 0.645, 0.5849], ["O", 0.2854, 0.5178, 0.5425], ["O", 0.0767, 0.4073, 0.6101], ["O", 0.7369, 0.8105, 0.7955], ["O", 0.6266, 0.3644, 0.4916], ["O", 0.8786, 0.6455, 0.9739], ["O", 0.0283, 0.3456, 0.361], ["O", 0.5323, 0.7604, 0.9412], ["Hf", 0.8833, 0.736, 0.1402], ["O", 0.2997, 0.4169, 0.3431], ["O", 0.627, 0.1399, 0.2287], ["Ta", 0.971, 0.1839, 0.3664], ["O", 0.4384, 0.01, 0.0679], ["O", 0.0115, 0.6725, 0.7123], ["O", 0.796, 0.0713, 0.7069], ["O", 0.2329, 0.32, 0.7949], ["O", 0.375, 0.5118, 0.0851], ["Hf", 0.7949, 0.9699, 0.876], ["O", 0.6209, 0.8888, 0.2725], ["O", 0.6614, 0.6487, 0.5558], ["O", 0.7933, 0.6928, 0.3248], ["O", 0.7036, 0.7276, 0.0886], ["Ta", 0.293, 0.1949, 0.7026], ["O", 0.6496, 0.1149, 0.5063], ["O", 0.6392, 0.2874, 0.0236], ["O", 0.4895, 0.4759, 0.639], ["Hf", 0.589, 0.1073, 0.0516], ["O", 0.1384, 0.1235, 0.953], ["O", 0.9566, 0.1655, 0.5353], ["Hf", 0.3663, 0.7375, 0.8571], ["O", 0.2315, 0.8716, 0.8558], ["O", 0.0759, 0.8714, 0.542], ["Ta", 0.6445, 0.3019, 0.3271], ["O", 0.3938, 0.3197, 0.9627], ["O", 0.6746, 0.9537, 0.0309], ["O", 0.0817, 0.4862, 0.8669], ["O", 0.3345, 0.8, 0.0586], ["O", 0.4832, 0.7909, 0.5018], ["O", 0.1184, 0.0853, 0.3722], ["Hf", 0.9937, 0.5026, 0.0337], ["O", 0.9093, 0.9095, 0.0333], ["O", 0.1586, 0.0967, 0.6747], ["O", 0.8511, 0.4864, 0.5522], ["O", 0.9794, 0.9495, 0.786], ["Ta", 0.2453, 0.4274, 0.9333], ["O", 0.6615, 0.1182, 0.8744], ["Ta", 0.1495, 0.4413, 0.4639], ["Ta", 0.5182, 0.4123, 0.0349], ["O", 0.5572, 0.9827, 0.6992], ["O", 0.7965, 0.2039, 0.3514], ["Hf", 0.7201, 0.0163, 0.3672], ["O", 0.0877, 0.6896, 0.0641], ["O", 0.2255, 0.8686, 0.3195], ["Hf", 0.6165, 0.73, 0.3813], ["O", 0.5043, 0.7061, 0.7318], ["Hf", 0.6224, 0.8234, 0.6413], ["Hf", 0.1029, 0.8212, 0.7134], ["O", 0.2755, 0.2851, 0.5399], ["O", 0.3121, 0.5714, 0.8731], ["Hf", 0.2804, 0.0055, 0.9661], ["O", 0.9389, 0.5656, 0.1968], ["O", 0.9814, 0.1502, 0.1805], ["O", 0.4647, 0.2239, 0.6372], ["O", 0.7813, 0.5314, 0.7802], ["O", 0.5928, 0.52, 0.9331], ["O", 0.1517, 0.4116, 0.0728], ["Ta", 0.1903, 0.779, 0.1639], ["O", 0.8891, 0.1276, 0.9364], ["O", 0.5398, 0.4138, 0.2101], ["O", 0.5023, 0.6886, 0.2316], ["Ta", 0.4257, 0.3702, 0.5014], ["Ta", 0.0118, 0.0555, 0.049], ["Hf", 0.7861, 0.2797, 0.8836], ["O", 0.9022, 0.9924, 0.3567], ["O", 0.4754, 0.2646, 0.3755], ["O", 0.4795, 0.5527, 0.4149], ["O", 0.707, 0.875, 0.4879], ["O", 0.929, 0.2975, 0.7669]]}, "structure_after_r2scan": {"lattice_angstrom": [[10.921, 0.084, -0.103], [0.084, 10.983, 0.134], [-0.103, 0.134, 11.051]], "sites_fractional": [["Hf", 0.5365, 0.8284, 0.1057], ["O", 0.2746, 0.7362, 0.6812], ["Hf", 0.8803, 0.5352, 0.3713], ["O", 0.8706, 0.3845, 0.0009], ["O", 0.752, 0.4248, 0.3121], ["O", 0.6807, 0.3072, 0.7262], ["Hf", 0.9783, 0.1325, 0.709], ["Hf", 0.6821, 0.48, 0.6298], ["Hf", 0.9652, 0.4977, 0.7186], ["Hf", 0.706, 0.6634, 0.9082], ["Ta", 0.3935, 0.5381, 0.2574], ["Ta", 0.6279, 0.1435, 0.6632], ["Ta", 0.0747, 0.9152, 0.381], ["O", 0.258, 0.6412, 0.2525], ["O", 0.0167, 0.8105, 0.2486], ["O", 0.3636, 0.0936, 0.831], ["O", 0.0584, 0.5762, 0.4221], ["O", 0.15, 0.9515, 0.1001], ["Hf", 0.4063, 0.6481, 0.5842], ["O", 0.2856, 0.5209, 0.5398], ["O", 0.0788, 0.4099, 0.612], ["O", 0.7348, 0.8147, 0.7956], ["O", 0.6253, 0.3636, 0.4973], ["O", 0.8785, 0.6439, 0.9736], ["O", 0.0276, 0.3441, 0.3639], ["O", 0.5302, 0.764, 0.9391], ["Hf", 0.8839, 0.7338, 0.138], ["O", 0.2993, 0.42, 0.3449], ["O", 0.6202, 0.1402, 0.227], ["Ta", 0.9734, 0.1813, 0.3671], ["O", 0.4368, 0.008, 0.0689], ["O", 0.0096, 0.6732, 0.7161], ["O", 0.7966, 0.0765, 0.7049], ["O", 0.2372, 0.3196, 0.799], ["O", 0.3764, 0.5082, 0.0847], ["Hf", 0.7922, 0.9722, 0.876], ["O", 0.6215, 0.8878, 0.2681], ["O", 0.6612, 0.6525, 0.5574], ["O", 0.7908, 0.6897, 0.3248], ["O", 0.7044, 0.7291, 0.0839], ["Ta", 0.2947, 0.1962, 0.7062], ["O", 0.6493, 0.1223, 0.4962], ["O", 0.6473, 0.2874, 0.0258], ["O", 0.4902, 0.4802, 0.6404], ["Hf", 0.5837, 0.1099, 0.047], ["O", 0.1362, 0.1225, 0.9498], ["O", 0.9576, 0.1658, 0.535], ["Hf", 0.3657, 0.7358, 0.8547], ["O", 0.2295, 0.8706, 0.8535], ["O", 0.0734, 0.8687, 0.5422], ["Ta", 0.6427, 0.2958, 0.3348], ["O", 0.4001, 0.3143, 0.9692], ["O", 0.6725, 0.9578, 0.0304], ["O", 0.0829, 0.4858, 0.8705], ["O", 0.3314, 0.8008, 0.0573], ["O", 0.4802, 0.7928, 0.4985], ["O", 0.12, 0.0796, 0.3742], ["Hf", 0.9958, 0.4998, 0.0368], ["O", 0.9083, 0.9119, 0.031], ["O", 0.1598, 0.0999, 0.6772], ["O", 0.8515, 0.4884, 0.5535], ["O", 0.9787, 0.9511, 0.7853], ["Ta", 0.2481, 0.4256, 0.9369], ["O", 0.6588, 0.1223, 0.8709], ["Ta", 0.15, 0.4399, 0.4649], ["Ta", 0.5228, 0.4107, 0.0383], ["O", 0.56, 0.9885, 0.6908], ["O", 0.7984, 0.1982, 0.3444], ["Hf", 0.7185, 0.0152, 0.3621], ["O", 0.0846, 0.6891, 0.0671], ["O", 0.2252, 0.8609, 0.321], ["Hf", 0.6153, 0.7316, 0.3811], ["O", 0.5045, 0.709, 0.7305], ["Hf", 0.6205, 0.8262, 0.6386], ["Hf", 0.0993, 0.8213, 0.7145], ["O", 0.2741, 0.2892, 0.543], ["O", 0.3136, 0.5692, 0.8726], ["Hf", 0.2785, 0.001, 0.9654], ["O", 0.9362, 0.5608, 0.1969], ["O", 0.9842, 0.1491, 0.1808], ["O", 0.4649, 0.2272, 0.64], ["O", 0.781, 0.528, 0.7819], ["O", 0.594, 0.5216, 0.9369], ["O", 0.1561, 0.4069, 0.0756], ["Ta", 0.1888, 0.7787, 0.1645], ["O", 0.8882, 0.1289, 0.9319], ["O", 0.5417, 0.4087, 0.2133], ["O", 0.5045, 0.6866, 0.2291], ["Ta", 0.4264, 0.3738, 0.505], ["Ta", 0.0108, 0.0579, 0.0488], ["Hf", 0.7855, 0.284, 0.8831], ["O", 0.9022, 0.9894, 0.3574], ["O", 0.4724, 0.2674, 0.3812], ["O", 0.4804, 0.5519, 0.4155], ["O", 0.7039, 0.8768, 0.4856], ["O", 0.9292, 0.3001, 0.7669]]}, "run_times": ["r²SCAN and HSE06 on the channel's crystal in our DFT code (8 atoms): 49 s on 16 vCPUs (AMD EPYC).", "melt, quench and vibrations of the glass with PET-MAD, 6 runs (96 atoms): 2,324 to 2,488 s each on 4 vCPUs (AMD EPYC).", "r²SCAN relaxation of the glass in our DFT code, 6 runs (96 atoms): 133 to 468 s each on 16 vCPUs (AMD EPYC, Intel Xeon).", "levels of the glass in our DFT code, once with HSE06 and twice with dielectric-dependent PBE0, 6 runs (96 atoms): 323 to 641 s each on 16 vCPUs (AMD EPYC, Intel Xeon).", "melt and quench of the insulator on the channel with PET-MAD, 10 runs (212 atoms): 892 to 2,143 s each on 16 vCPUs (AMD EPYC).", "r²SCAN relaxation of the stack in our DFT code, 10 runs (212 atoms): 195 to 753 s each on 16 vCPUs (AMD EPYC, Intel Xeon)."]}